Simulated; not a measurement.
{"formula": "Mo5Ge3", "space_group": "P6_3/mcm", "property": "relaxed structure and ground state", "method": {"name": "LAK", "program": "VASP 6.6.1", "in_general": "The crystal is relaxed with density functional theory in VASP, a plane-wave PAW code, using LAK, a meta-GGA functional, with spin. DFT starts from a learned potential's guess (PET-MAD or PET-OMat) where that lies near the starting structure, and from the starting structure too where the guess goes far. A few collinear magnetic orders are tried wherever a moment survives, and the relaxation keeps the starting symmetry unless such an order lowers it. All this is at 0 K, for perfectly ordered crystals, without zero-point energy, spin–orbit coupling, a Hubbard U or long-range dispersion forces. VASP gives the energies, forces and stresses, and our own optimiser moves the atoms and the cell, with the stress corrected for the finite cutoff."}, "structure": {"cell": {"a": 7.52, "c": 5.164}, "sites": [["Mo", "4d", "1/3", "2/3", 0], ["Mo", "6g", 0.232, 0, 0.25], ["Ge", "6g", 0.6062, 0, 0.25]], "relaxed_in": "LAK", "starting_structure": "a calculated one from the Materials Project", "before_relaxation": {"space_group": "P6_3/mcm", "cell": {"a": 7.478, "c": 5.129}, "sites": [["Mo", "4d", "1/3", "2/3", 0], ["Mo", "6g", 0.2328, 0, 0.25], ["Ge", "6g", 0.6074, 0, 0.25]]}}, "values": {"volume_Å3_per_atom": 15.8, "density_g_per_cm3": 9.16, "formation_energy_eV_per_atom": 0.016, "band_gap_eV": 0.0, "magnetic_order": "ferromagnetic", "net_spin_moment_μB_per_formula_unit": 2.32, "largest_atomic_spin_moment_μB": 0.51}, "notes_on_the_results": {"notes": ["Relaxed Mo₅Ge₃: space group P6_3/mcm, 16 atoms in the primitive cell, 15.80 Å³ per atom, 9.16 g/cm³", "Neighbours: Mo1 has 8 Mo (2 at 2.58 and 6 at 3.23 Å) and 6 Ge at 2.65 Å. Mo2 has 5 Ge (2 at 2.58, 1 at 2.81 and 2 at 2.85 Å) and 10 Mo (2 at 3.02, 4 at 3.12 and 4 at 3.23 Å). Ge has 9 Mo at 2.58 to 2.85 Å and 2 Ge at 3.04 Å.", "Formation energy: 0.016 eV per atom, from bcc Mo (space group Im-3m) and Ge (space group Fd-3m).", "Magnetism: ferromagnetic, with a net moment of 2.32 μB per formula unit (μ₀M = 0.214 T). The moments within atomic spheres, whose radii are about 0.4 of each atom's shortest bond and so grow with it, are Mo1 0.21, Mo2 0.51 μB.", "This is the lowest state found from ten collinear starts. On the structure relaxed from parallel spins, rougher runs with fewer k-points give the states these energies in meV per magnetic atom, by the share of Mo2–Mo2 pairs that are opposed: parallel, 0; 2/3 at 3.02 Å and 1/3 at 3.12 Å (0.6 μB on only 3/5 of the Mo), +9.4; none at 3.02 Å and all at 3.12 Å (0.6 μB on only 3/5 of the Mo), +10.6; 2/3 at 3.02 Å and half at 3.12 Å (0.6 μB on only 3/5 of the Mo), +11.8. With each relaxed and with the full k-points, the best other state lies 6.3 meV per magnetic atom higher. The list leaves out further states, from +16.6 up. The atoms that count as magnetic here are 3/5 of the Mo.", "Band gap (LAK): none, so it is a metal. The density of states at the Fermi level, averaged over about 0.1 eV, is 0.62 per eV per atom. Its spin polarisation is 3%, in favour of the minority spin."]}, "run_times": {"this_calculation": ["The learned potential PET-MAD, first guess at the structure, which DFT may not use (16 atoms): 16 s on 4 vCPUs (Intel Xeon).", "VASP, LAK single point, 4 runs (16 atoms, light settings): from 6.4 min (150 k-points) to 20 min (150 k-points, spin-polarised) on 4 vCPUs, summing to 50 min.", "VASP, LAK single point, 10 runs (spin-polarised): from 5.3 min (16 atoms, 150 k-points, light settings) to 49 min (32 atoms, 108 k-points, light settings) on 16 vCPUs, summing to 2.3 h.", "The learned potential PET-OMat, finite-difference Hessian to precondition DFT's relaxation, 3 runs (16 atoms): 8 to 12 s each on 4 vCPUs, summing to 31 s.", "VASP, LAK relaxation, 2 runs (16 atoms, 96 k-points, spin-polarised, 4 steps): 20 to 28 min each on 16 vCPUs (AMD EPYC).", "VASP, LAK relaxation (16 atoms, 168 k-points, spin-polarised, 3 steps): 18 min on 32 vCPUs (Intel Xeon).", "VASP, LAK single point with band energies (16 atoms, 216 k-points, bands at 68 k-points, spin-polarised): 25 min on 16 vCPUs (AMD EPYC).", "Together these used 70 vCPU-hours."]}}